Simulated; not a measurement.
{"formula": "SnSb2Se5", "space_group": "P1", "property": "piezoelectric response", "method": {"name": "r²SCAN+rVV10, from the Berry phases and stresses of strained cells, the Born charges and the vibrations at Γ, at 0 K, with the response to a field in r²SCAN", "program": "dft", "known_error": "In our tests of r²SCAN on three crystals like wurtzite, d₃₃ was 2 to 20% from the measured one, and a soft crystal's coefficients, or those whose electrons' and atoms' parts largely cancel, can be much further off."}, "notes": ["The coefficients are the independent ones of one domain, in Voigt's notation, with x along a and y in the plane of a and b. e is for a held strain, and d for a free crystal. Both change sign in the inverted crystal.", "The values leave out spin–orbit coupling.", "The remaining notes are on the crystal's structure and ground state.", "The gap in r²SCAN+rVV10 is typically 20 to 30% too narrow, by our tests."], "values": {"largest_longitudinal_e_C_per_m2": 0.42, "largest_longitudinal_d_pC_per_N": 26.8, "largest_shear_d_pC_per_N": null, "size_of_hydrostatic_d_pC_per_N": 20.0, "largest_longitudinal_g_mV_m_per_N": 314, "largest_thickness_coupling_k2_percent": 6.8, "largest_shear_thickness_coupling_k2_percent": 9.8, "largest_clamped_film_e31f_C_per_m2": 0.36, "largest_harvesting_figure_GPa": 1.1, "e_C_per_m2": {"e11": -0.05, "e12": 0.0, "e13": 0.02, "e14": 0.09, "e15": -0.02, "e16": 0.03, "e21": 0.03, "e22": 0.09, "e23": -0.09, "e24": 0.18, "e25": 0.11, "e26": -0.09, "e31": -0.06, "e32": 0.17, "e33": 0.28, "e34": -0.02, "e35": -0.1, "e36": 0.15}, "d_pC_per_N": null}, "structure": {"cell": {"a": 6.834, "b": 6.534, "c": 7.131, "alpha": 118.77, "beta": 90.09, "gamma": 105.48}, "sites": [["Sn", "1a", 0, 0, 0], ["Sb", "1a", 0.1141, 0.8046, 0.3831], ["Sb", "1a", 0.4956, 0.9847, 0.8125], ["Se", "1a", 0.3415, 0.2327, 0.6982], ["Se", "1a", 0.3703, 0.1663, 0.1869], ["Se", "1a", 0.8129, 0.9282, 0.2848], ["Se", "1a", 0.8602, 0.2983, 0.9513], ["Se", "1a", 0.9429, 0.621, 0.6249]], "relaxed_in": "r²SCAN+rVV10", "starting_structure": "a calculated one from the Alexandria database"}, "ground_state": {"method": "r²SCAN+rVV10", "program": "dft", "energy_above_hull_meV_per_atom": 107, "magnetic_order": "none"}, "notes_on_the_results": {"notes": ["Elastic constants, with the atoms free and no field: C₁₁ = 32.8, C₁₂ = 3.9, C₁₃ = 7.2, C₂₂ = 16.4, C₂₃ = 13.9, C₃₃ = 29.7, C₄₄ = 13.3, C₅₅ = 4.2 and C₆₆ = 2.7 GPa, among others.", "The longitudinal e is largest in size along (x, y, z) = (−0.31, −0.53, 0.78), at +0.42 C/m². Of that, −0.39 comes from the electrons with the atoms held, and +0.81 from the atoms' shifts, to which the vibration at 175 cm⁻¹ (66% Se and 31% Sb, by kinetic energy) gives +0.72.", "A plate's most nearly longitudinal thickness vibration has a coupling k² of up to 6.8%, with the plate's normal along (x, y, z) = (0.22, 0.80, 0.56). Along it, the static permittivity with the cell held is 8.1, and the stiffness against stretching is 16 GPa. A shear thickness vibration's k² is up to 9.8%, with the normal along (x, y, z) = (0.03, −0.72, 0.69). Its motion is along (x, y, z) = (0.96, −0.22, −0.19), with an e of 0.24 C/m² in size and a stiffness at zero field of 4.5 GPa. The static permittivity along that normal is 13.6.", "In a film that its substrate holds in the plane, the transverse coefficient e₃₁,f, which is the charge on its faces for a stretch in the plane, is up to 0.36 C/m² in size, with the film's normal along (x, y, z) = (−0.38, −0.60, 0.71). With that normal, e₃₁,f is −0.36 C/m² for a stretch along (x, y, z) = (0.92, −0.31, 0.23), against −0.05 for one across that. Of the −0.36, +0.45 comes from the electrons with the atoms held, and −0.81 from the atoms' shifts, to which the vibration at 175 cm⁻¹ (66% Se and 31% Sb, by kinetic energy) gives −0.63. The harvesting figure e₃₁,f²/ε is up to 1.1 GPa, with the normal along (x, y, z) = (−0.39, −0.62, 0.69), where the film's relative permittivity is 13.7.", "The strain coefficients d are too unsure to count one by one, since together they would change by more than a quarter with C₁₁, C₂₂, … C₆₆ each 1 GPa stiffer and the vibrations stiffer by their likely error. Most of that change comes from the elastic constants. So stiffened, the largest shear coefficient would be 44.5 pC/N. The largest longitudinal d is less sensitive, and is 26.8 pC/N in size, with the field along (x, y, z) = (−0.51, −0.60, 0.62). A plate's largest voltage coefficient g is less sensitive, and is 314 mV m/N in size, with the field along (x, y, z) = (0.27, 0.79, 0.55). The hydrostatic coefficient, which is the polarisation that an equal pressure on all sides gives, is less sensitive, and is 20.0 pC/N in size.", "Those oversensitive figures came out as follows: the largest shear coefficient 63.4 pC/N."]}, "run_times": {"this_property": ["r²SCAN+rVV10 finite-difference Γ-point phonons with their ground state (8 atoms, 4×4×4 k-mesh): 3.9 min on 16 vCPUs (Intel Xeon).", "r²SCAN DFPT permittivity and Born charges with their ground state (8 atoms, 4×4×4 k-mesh, 6×6×6 k-mesh for the density and further k-points of its own for the field's response): 3.7 min on 16 vCPUs (Intel Xeon).", "r²SCAN+rVV10 single point with Berry-phase polarisation, 13 runs (8 atoms, 5×5×5 k-mesh): 13 to 26 s each on 16 vCPUs (Intel Xeon), summing to 4.0 min.", "Together these used 3.1 vCPU-hours."]}}